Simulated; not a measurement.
{"formula": "FrOsCl6", "space_group": "C2/c", "property": "relaxed structure and formation energy", "method": {"name": "r²SCAN+rVV10", "program": "dft", "known_error": "On compounds with a large volume per atom in our tests, it missed measured formation enthalpies by 0.06 eV per atom and volumes by 1.7% on average."}, "notes": ["The values with spin–orbit coupling rest on a further run, with no atom moved and the spins started along c. All the others leave it out.", "The hull is built from a list of measured and predicted phases of these elements, in the same method. Most of those were relaxed by a learned potential and then loosely by DFT, which in a few left the potential's cell as it was.", "A label such as Cl1 counts that element's sites, in the structure's order.", "The formation energy is relative to bcc Fr (a calculated form, as the solid has never been made), hcp Os and Cl₂ molecules.", "Our list of phases has no other structure of this formula, so none was compared.", "Nearly all the compounds of Fr from which the hull is built are copies of like elements' compounds, so a missing competing phase is likelier than usual.", "Francium has no stable isotope, so this crystal is radioactive.", "Its gap is called direct or indirect in the zone of the magnetic cell, which is twice as large as the crystal's primitive cell and folds its bands.", "Without a U, the gap in r²SCAN+rVV10 of a compound with moments on an open d shell can be several times too narrow.", "With spin–orbit coupling a gap in r²SCAN+rVV10 is usually too narrow, so it needn't be nearer the real one than the gap without.", "The magnetic orders were compared without spin–orbit coupling, which is strong on Os, and can change which is lowest.", "r²SCAN+rVV10 can choose the wrong magnetic order, or give one to a crystal that really has none."], "caution": "Some of these results are doubtful; see the notes after them.", "structure": {"cell": {"a": 12.076, "b": 6.277, "c": 12.177, "beta": 102.34}, "sites": [["Fr", "4e", 0, 0.1202, 0.25], ["Os", "4c", 0.25, 0.25, 0], ["Cl", "8f", 0.079, 0.378, 0.8987], ["Cl", "8f", 0.1597, 0.0531, 0.5424], ["Cl", "8f", 0.2166, 0.416, 0.1592]], "relaxed_in": "r²SCAN+rVV10", "before_relaxation": {"source": "a guess, made by putting other elements into another crystal's structure, with its cell estimated from like compounds, by learned potentials and a fit to DFT's volumes", "space_group": "C2/c", "cell": {"a": 11.948, "b": 6.313, "c": 12.132, "beta": 102.91}, "sites": [["Fr", "4e", 0, 0.1191, 0.25], ["Os", "4c", 0.25, 0.25, 0], ["Cl", "8f", 0.0751, 0.3824, 0.9005], ["Cl", "8f", 0.1587, 0.0548, 0.5399], ["Cl", "8f", 0.2188, 0.4087, 0.1635]]}}, "values": {"formation_energy_eV_per_atom": -1.181, "energy_above_hull_meV_per_atom": 0, "band_gap_eV": 1.23, "gap_is_direct": false, "least_direct_gap_eV": 1.29, "density_g_per_cm3": 4.61, "volume_Å3_per_atom": 28.18, "magnetic_order": "antiferromagnetic", "kind_of_order_is_decided_in_this_method": true, "net_moment_μB_per_formula_unit": 0.0, "formation_energy_with_spin_orbit_eV_per_atom": -1.182, "band_gap_with_spin_orbit_eV": 1.05, "dimensions_of_bonding": 3, "is_polar": false, "nearest_neighbours_Å": {"Os–Cl": 2.31, "Fr–Cl": 3.57}, "neighbours": {"Fr": "12 Cl at 3.57 to 3.69 Å [FrCl₁₂ anticuboctahedron]", "Os": "6 Cl at 2.31 Å [OsCl₆ octahedron]", "Cl1": "1 Os at 2.31 Å and 2 Fr at 3.64 and 3.66 Å", "Cl2": "1 Os at 2.31 Å and 2 Fr at 3.66 and 3.69 Å", "Cl3": "1 Os at 2.31 Å and 2 Fr at 3.57 and 3.60 Å"}, "lowest_mixture_of_other_formulas": [{"formula": "Fr2OsCl6", "space_group": "I4/mmm", "share_of_atoms": 0.562, "formation_energy_eV_per_atom": -1.522, "structure_is_by_analogy": true}, {"formula": "OsCl5", "space_group": "P-1", "share_of_atoms": 0.375, "formation_energy_eV_per_atom": -0.674, "structure_is_from": "OQMD"}, {"formula": "Cl2", "space_group": "Cmce", "share_of_atoms": 0.062, "formation_energy_eV_per_atom": -0.207, "structure_is_from": "the Materials Project"}], "energy_above_that_mixture_meV_per_atom": -59}, "notes_on_the_results": {"notes": ["DFT reaches this structure both by itself and after a learned potential has taken the relaxation's first steps. No distortion of lower symmetry was looked for, except any that an order of spins or orbitals brings, so the crystal may be unstable against one.", "The relaxed crystal is itself among the listed phases, one built by analogy with a form of CsOsCl₆.", "Its band edges weren't searched for again with spin–orbit coupling, so its gap with that may be too wide."]}, "run_times": {"relaxation_and_ground_state": ["The learned potential PET-MAD, first guess at the structure, which DFT may not use (16 atoms): 19 s on 4 vCPUs (Intel Xeon).", "r²SCAN+rVV10 single point, 17 runs (spin-polarised): from 16 s (16 atoms, 24 k-points, light settings) to 3.8 min (64 atoms, 25 k-points) on 16 vCPUs (Intel Xeon), summing to 18 min.", "r²SCAN+rVV10 single point (16 atoms, 24 k-points, light settings): 36 s on 4 vCPUs (Intel Xeon).", "r²SCAN+rVV10 relaxation, 2 runs (16 atoms, spin-polarised): 2.9 min (16 k-points, 5 steps) and 3.3 min (24 k-points, 7 steps) on 16 vCPUs (Intel Xeon).", "r²SCAN+rVV10 single point with band energies, 3 runs (32 atoms, spin-polarised): from 1.9 min (8 k-points, bands at 10 k-points) to 10 min (50 k-points, bands at 83 k-points) on 16 vCPUs (Intel Xeon), summing to 16 min.", "r²SCAN+rVV10+SOC single point with band energies (32 atoms, 8 k-points, bands at 10 k-points): 13 min on 16 vCPUs (Intel Xeon).", "Together these used 14 vCPU-hours."]}}